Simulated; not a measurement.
{"formula": "KGdMo2O8", "space_group": "P-1", "property": "phonon spectrum", "method": {"name": "harmonic phonons by finite displacements in r²SCAN", "program": "The DFT code for the forces and phonopy 4.13 for the interpolation, with our own scripts for the force constants and sums", "known_error": "In our tests of r²SCAN on magnetic insulators, mostly with a U, the highest optical frequency at Γ, without any longitudinal shift, was typically 1% from the measured one and at worst 35% (17 crystals), and the entropy, which lacks the spins' part, up to 22% too low (4)."}, "notes": ["The force constants are from frozen waves at 8 distinct wavevectors, on a superlattice that is at least 10 Å across.", "The LO–TO splitting is from Born charges and ε∞ found by perturbation theory with PBEsol+U, on the crystal as relaxed in PBEsol+U, with a U of 4.38 eV on Mo, so the longitudinal modes and the highest frequency are less sure than the rest.", "The sums over the modes are given whether or not the crystal survives to each temperature, and leave out anharmonicity, thermal expansion and the spins' part.", "An instability between the calculated wavevectors could be missed, as could a weak one to a uniform strain.", "The Debye temperature is that of a Debye spectrum with the same mean frequency, and can lie far from the usual one, which rests on the sound waves.", "The dispersion's lines are in the reciprocal axes of the conventional cell, and run from Γ up to the wave that doubles the primitive cell. A point with * is interpolated, which is least sure for the lowest branches, and can make a real mode imaginary. At ζ = 0 the longitudinal modes have their shift for that direction.", "Wavevectors q are in the reciprocal axes of the conventional cell.", "The remaining notes are on the crystal's structure and ground state.", "In a wide-gap oxide of Ti, V, Nb, Ta, Mo or W, the gap in r²SCAN is typically 0 to 15% below the measured edge of absorption, by our tests.", "r²SCAN can choose the wrong magnetic order, or give one to a crystal that really has none."], "caution": "The crystal's structure or ground state is in some doubt; see the notes after the results.", "structure": {"cell": {"a": 5.286, "b": 6.914, "c": 10.677, "alpha": 93.98, "beta": 103, "gamma": 112.46}, "sites": [["K", "2i", 0.19, 0.3055, 0.0567], ["Gd", "2i", 0.3075, 0.1866, 0.4382], ["Mo", "2i", 0.0424, 0.4279, 0.6714], ["Mo", "2i", 0.4249, 0.0618, 0.7832], ["O", "2i", 0.0544, 0.3573, 0.306], ["O", "2i", 0.175, 0.0595, 0.6295], ["O", "2i", 0.2387, 0.4102, 0.8185], ["O", "2i", 0.2544, 1.0018, 0.9042], ["O", "2i", 0.2727, 0.8124, 0.4147], ["O", "2i", 0.2827, 0.4831, 0.5679], ["O", "2i", 0.2882, 0.6945, 0.1579], ["O", "2i", 0.4301, 0.1267, 0.2493]], "relaxed_in": "r²SCAN", "starting_structure": "a calculated one from the Materials Project"}, "values": {"has_imaginary_modes": false, "highest_frequency_cm-1": 978, "optical_frequencies_at_gamma_cm-1": [56, 68, 83, 98, 98, 105, 106, 112, 115, 122, 129, 131, 133, 135, 141, 143, 147, 148, 153, 156, 161, 163, 165, 171, 186, 188, 205, 206, 221, 244, 251, 255, 259, 277, 280, 296, 304, 306, 324, 337, 340, 353, 362, 374, 380, 383, 396, 401, 407, 408, 411, 420, 460, 684, 694, 719, 728, 765, 766, 792, 810, 852, 869, 903, 910, 940, 947, 950, 974], "frequencies_at_zone_boundary_cm-1": {"q = (0, 0, 1/2)": [24, 33, 46, 48, 62, 69, 101, 101, 104, 106, 111, 117, 126, 126, 127, 133, 136, 140, 145, 145, 150, 151, 156, 162, 174, 176, 184, 185, 195, 202, 208, 217, 241, 255, 258, 261, 277, 281, 298, 303, 309, 322, 337, 351, 354, 363, 373, 380, 383, 398, 402, 408, 408, 410, 420, 460, 690, 700, 718, 728, 767, 783, 810, 811, 866, 869, 903, 910, 946, 947, 974, 978], "q = (0, 1/2, 1/2)": [44, 56, 68, 68, 73, 79, 81, 92, 103, 105, 110, 114, 117, 126, 130, 130, 133, 139, 145, 145, 147, 151, 158, 163, 170, 174, 177, 181, 188, 194, 198, 210, 216, 241, 245, 256, 293, 302, 303, 310, 327, 330, 334, 353, 364, 372, 375, 380, 394, 396, 403, 406, 411, 414, 417, 443, 689, 715, 719, 732, 749, 757, 821, 834, 868, 877, 920, 923, 950, 951, 954, 960], "q = (0, 1/2, 0)": [45, 59, 59, 69, 74, 83, 91, 95, 98, 103, 110, 114, 116, 125, 129, 132, 133, 136, 138, 144, 147, 151, 157, 162, 168, 169, 184, 187, 191, 195, 200, 202, 223, 234, 246, 253, 301, 302, 306, 312, 316, 331, 336, 353, 371, 373, 376, 381, 391, 394, 402, 405, 410, 413, 417, 443, 685, 709, 719, 734, 749, 761, 821, 834, 867, 878, 925, 926, 941, 952, 956, 958], "q = (1/2, 0, 0)": [50, 68, 77, 82, 86, 91, 95, 97, 104, 109, 111, 114, 120, 121, 124, 129, 142, 143, 148, 150, 152, 154, 162, 164, 172, 176, 186, 197, 202, 207, 217, 221, 229, 234, 236, 240, 283, 296, 308, 308, 321, 328, 347, 351, 362, 368, 373, 374, 380, 388, 393, 404, 405, 409, 426, 430, 687, 690, 735, 754, 760, 790, 805, 816, 855, 872, 912, 932, 947, 947, 952, 955], "q = (1/2, 1/2, 0)": [55, 59, 85, 87, 87, 89, 95, 99, 99, 107, 109, 112, 116, 125, 130, 131, 136, 140, 150, 152, 155, 159, 164, 168, 177, 178, 188, 190, 190, 198, 209, 228, 229, 235, 238, 255, 280, 284, 305, 313, 319, 335, 345, 348, 359, 364, 371, 374, 382, 384, 401, 403, 408, 409, 422, 443, 695, 697, 716, 742, 768, 787, 809, 812, 864, 882, 913, 917, 947, 947, 953, 958], "q = (1/2, 0, 1/2)": [56, 61, 71, 77, 82, 93, 95, 100, 104, 110, 115, 115, 121, 122, 128, 129, 138, 141, 142, 148, 155, 163, 167, 169, 170, 174, 181, 196, 203, 211, 215, 221, 226, 234, 236, 245, 281, 298, 300, 309, 321, 336, 344, 352, 361, 364, 373, 376, 382, 388, 394, 404, 406, 410, 427, 432, 684, 687, 737, 752, 767, 787, 807, 813, 860, 869, 911, 932, 940, 951, 953, 957], "q = (1/2, 1/2, 1/2)": [60, 62, 78, 79, 88, 89, 97, 98, 101, 105, 111, 119, 119, 124, 124, 128, 140, 144, 149, 149, 153, 159, 162, 171, 175, 179, 188, 190, 194, 195, 219, 223, 230, 233, 242, 254, 278, 280, 308, 313, 323, 331, 345, 348, 358, 365, 369, 373, 384, 386, 402, 402, 409, 413, 421, 443, 686, 697, 714, 749, 770, 790, 801, 815, 866, 885, 913, 914, 940, 952, 953, 958]}, "dispersion_cm-1": {"(ζ, 0, 0)": {"ζ = 0": [0, 0, 0, 58, 68, 83, 98, 99, 105, 106, 112, 115, 123, 131, 132, 133, 135, 141, 143, 148, 153, 156, 161, 163, 164, 171, 185, 186, 189, 205, 210, 221, 244, 251, 255, 259, 279, 280, 304, 306, 311, 324, 337, 343, 353, 363, 375, 383, 391, 396, 401, 407, 408, 413, 420, 460, 692, 719, 728, 753, 766, 766, 805, 810, 852, 869, 910, 926, 947, 950, 956, 974], "ζ = 1/4*": [29, 42, 65, 74, 79, 88, 97, 100, 103, 106, 112, 114, 120, 126, 130, 135, 137, 140, 145, 147, 150, 157, 165, 166, 173, 177, 182, 184, 193, 203, 213, 226, 232, 235, 253, 256, 279, 291, 298, 307, 314, 334, 340, 345, 356, 364, 375, 383, 388, 391, 397, 403, 406, 414, 415, 450, 690, 702, 733, 746, 768, 781, 803, 814, 857, 869, 911, 929, 948, 951, 953, 963], "ζ = 1/2": [50, 68, 77, 82, 86, 91, 95, 97, 104, 109, 111, 114, 120, 121, 124, 129, 142, 143, 148, 150, 152, 154, 162, 164, 172, 176, 186, 197, 202, 207, 217, 221, 229, 234, 236, 240, 283, 296, 308, 308, 321, 328, 347, 351, 362, 368, 373, 374, 380, 388, 393, 404, 405, 409, 426, 430, 687, 690, 735, 754, 760, 790, 805, 816, 855, 872, 912, 932, 947, 947, 952, 955]}, "(0, ζ, 0)": {"ζ = 0": [0, 0, 0, 56, 68, 83, 98, 99, 105, 106, 112, 116, 123, 129, 131, 133, 140, 141, 143, 148, 149, 153, 157, 161, 165, 171, 175, 186, 191, 205, 211, 221, 244, 252, 259, 261, 280, 295, 299, 304, 306, 324, 337, 346, 353, 362, 375, 382, 383, 396, 401, 407, 408, 413, 427, 461, 686, 718, 719, 728, 766, 768, 810, 818, 869, 877, 910, 927, 940, 947, 952, 974], "ζ = 1/4*": [28, 32, 54, 62, 72, 78, 91, 96, 103, 106, 110, 118, 120, 123, 131, 132, 137, 140, 141, 146, 147, 152, 159, 163, 166, 169, 180, 182, 193, 201, 203, 217, 229, 239, 254, 256, 295, 297, 299, 308, 314, 333, 341, 344, 359, 371, 375, 381, 387, 396, 401, 405, 406, 416, 423, 453, 686, 712, 721, 729, 757, 765, 817, 826, 867, 878, 916, 928, 941, 950, 952, 968], "ζ = 1/2": [45, 59, 59, 69, 74, 83, 91, 95, 98, 103, 110, 114, 116, 125, 129, 132, 133, 136, 138, 144, 147, 151, 157, 162, 168, 169, 184, 187, 191, 195, 200, 202, 223, 234, 246, 253, 301, 302, 306, 312, 316, 331, 336, 353, 371, 373, 376, 381, 391, 394, 402, 405, 410, 413, 417, 443, 685, 709, 719, 734, 749, 761, 821, 834, 867, 878, 925, 926, 941, 952, 956, 958]}, "(0, 0, ζ)": {"ζ = 0": [0, 0, 0, 58, 68, 83, 98, 99, 105, 106, 112, 115, 123, 131, 132, 133, 140, 141, 143, 147, 148, 155, 161, 161, 165, 171, 179, 186, 192, 205, 210, 221, 244, 251, 256, 259, 279, 280, 297, 304, 309, 324, 337, 347, 353, 362, 376, 380, 383, 396, 401, 407, 408, 412, 420, 460, 690, 699, 719, 728, 766, 784, 807, 810, 866, 869, 903, 910, 945, 947, 974, 974], "ζ = 1/4*": [16, 21, 30, 54, 68, 73, 99, 102, 106, 108, 109, 116, 124, 129, 130, 133, 136, 141, 142, 147, 149, 154, 157, 162, 170, 174, 182, 184, 194, 204, 209, 219, 242, 255, 256, 260, 278, 280, 298, 304, 309, 323, 337, 349, 353, 363, 375, 380, 383, 397, 401, 407, 408, 411, 420, 460, 690, 699, 718, 728, 766, 783, 808, 811, 866, 869, 903, 910, 946, 947, 973, 976], "ζ = 1/2": [24, 33, 46, 48, 62, 69, 101, 101, 104, 106, 111, 117, 126, 126, 127, 133, 136, 140, 145, 145, 150, 151, 156, 162, 174, 176, 184, 185, 195, 202, 208, 217, 241, 255, 258, 261, 277, 281, 298, 303, 309, 322, 337, 351, 354, 363, 373, 380, 383, 398, 402, 408, 408, 410, 420, 460, 690, 700, 718, 728, 767, 783, 810, 811, 866, 869, 903, 910, 946, 947, 974, 978]}}, "density_of_states": {"bin_width_cm-1": 50, "percent_of_modes": [2, 9, 17, 13, 8, 4, 8, 10, 7, 0, 0, 0, 0, 2, 3, 3, 3, 3, 5, 4]}, "mean_frequency_cm-1": 360, "mean_frequency_by_element_cm-1": {"K": 136, "Gd": 125, "Mo": 284, "O": 436}, "debye_temperature_of_the_mean_frequency_K": 691, "widest_gap_cm-1": 218, "branch_groups": [{"branches": 36, "range_cm-1": [0, 263], "kinetic_energy_percent": {"O": 44, "Mo": 24, "K": 16, "Gd": 16}}, {"branches": 20, "range_cm-1": [275, 462], "kinetic_energy_percent": {"O": 94}}, {"branches": 16, "range_cm-1": [680, 978], "kinetic_energy_percent": {"O": 85, "Mo": 15}}], "zero_point_energy_meV_per_atom": 66.9, "vibrational_free_energy_meV_per_atom": {"50 K": 67, "100 K": 64, "200 K": 52, "298 K": 33, "600 K": -64, "1000 K": -246}, "vibrational_entropy_J_per_K_mol_atoms": {"50 K": 2.1, "100 K": 6.9, "200 K": 15.8, "298 K": 22.7, "600 K": 37.5, "1000 K": 49.5}, "isochoric_heat_capacity_J_per_K_mol_atoms": {"50 K": 4.3, "100 K": 9.8, "200 K": 15.9, "298 K": 19.0, "600 K": 22.8, "1000 K": 24.1}, "isochoric_specific_heat_at_298_K_J_per_g_K": 0.441, "mean_on_site_force_constant_N_per_m": {"K": 47, "Gd": 181, "Mo": 913, "O": 251}, "rms_displacement_along_one_axis_at_298_K_Å": {"K": 0.126, "Gd": 0.084, "Mo": 0.089, "O": 0.113}, "rms_displacement_along_one_axis_at_0_K_Å": {"K": 0.06, "Gd": 0.033, "Mo": 0.037, "O": 0.063}, "rms_displacement_by_axis_at_298_K_Å": {"K": {"a": 0.143, "b": 0.117, "c": 0.117}, "Gd": {"a": 0.081, "b": 0.08, "c": 0.09}, "Mo": {"a": 0.084, "b": 0.09, "c": 0.093}, "O": {"a": 0.11, "b": 0.111, "c": 0.117}}}, "ground_state": {"method": "r²SCAN", "program": "dft", "energy_above_hull_meV_per_atom": 0, "magnetic_order": "antiferromagnetic", "kind_of_order_is_decided_in_this_method": false}, "notes_on_the_results": {"notes": ["The optical frequencies at Γ are without the shift of the longitudinal modes, which takes none above the highest.", "The zone's boundary is listed only where a wave doubles the cell. The softest mode there has 39% of its kinetic energy on Gd, 37% on Mo and 23% on O.", "The forces are those of its calculated antiferromagnetic order at 0 K.", "The remaining notes are on the crystal's structure and ground state.", "The magnetic order is undecided, since the lowest states are too close to rank with confidence."]}, "run_times": {"this_property": ["r²SCAN single point, 334 runs (spin-polarised): from 15 s (24 atoms, 48 k-points) to 2.5 min (48 atoms, 24 k-points) on 16 vCPUs, summing to 7.7 h.", "PBEsol+U single point (24 atoms, 30 k-points, spin-polarised): 37 s on 4 vCPUs (AMD EPYC).", "PBEsol+U single point (24 atoms, 126 k-points, spin-polarised): 49 s on 16 vCPUs (AMD EPYC).", "PBEsol+U relaxation (24 atoms, 30 k-points, spin-polarised, 8 steps): 26 s on 16 vCPUs (AMD EPYC).", "PBEsol+U single point with band energies, 2 runs (24 atoms, 126 k-points, spin-polarised): 64 s (bands at 68 k-points) and 98 s (bands at 116 k-points) on 16 vCPUs (AMD EPYC).", "PBEsol+U DFPT permittivity and Born charges with their ground state (24 atoms, 32 k-points, further k-points of its own for the field's response, spin-polarised): 2.2 min on 16 vCPUs (Intel Xeon).", "phonopy, phonon spectrum and thermal properties from given force constants (24 atoms): 14 s on 4 vCPUs (AMD EPYC).", "phonopy, phonon density of states from given force constants (24 atoms): 7 s on 4 vCPUs (AMD EPYC).", "phonopy, phonon dispersion from given force constants (24 atoms): 2 s on 4 vCPUs (AMD EPYC).", "Together these used 124 vCPU-hours."]}}